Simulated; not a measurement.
{"property": "core-level binding energies and their shifts (XPS)", "surface": "bare InP(110)", "species": "What this step leaves on the surface.", "step": "Dissociative adsorption, on bare InP(110): TiCl₄ dissociates at its bond to Cl", "equation": "TiCl₄ → TiCl₃* + Cl*", "notation": "A star marks what is bound to the surface.", "molecules": ["TiCl₄, titanium tetrachloride"], "structure_from": "r²SCAN+rVV10 in our DFT code relaxed it, after a search with a learned potential. In that functional the step's energy is -1.29 eV, where a negative one is downhill. That doesn't show that the step occurs, and the product may have lower forms.", "series": ["Core levels after a step on several surfaces: TiCl₄ dissociates at its bond to Cl, changing the surface", "Core levels after a step on bare InP(110): MCl₄ dissociates at its bond to Cl, changing the central atom M", "Core levels after a step on bare InP(110): TiL₄ dissociates at its bond to L, changing the ligand L"], "slab": "The slab was cut from the bulk crystal, with 5 atomic layers and a bare, relaxed back. The lowest 2 are held. Here its cell has 30 In, 30 P, Ti and 4 Cl in all, on 1.47 nm², which makes 0.68 of the added species per nm².", "definition": "A binding energy is the energy that takes one electron out of that atom's core shell, with the other electrons relaxed and the nuclei held, as in the main line of an X-ray photoelectron spectrum (XPS). It counts from the clean face's vacuum level, with the substrate's own lines held where they are on the clean face, as spectra are aligned in practice. A measured spectrum counts from the sample's Fermi level, and so lies several eV lower, so it's the distances between the lines here, the substrate's included, that compare with one. A shift is this line less the other, so that a positive one is a higher binding energy. Its initial-state part is the change in the depth of the shell's Kohn–Sham level without a hole, and its final-state part is the rest, which is negative where the hole is better screened. Satellites, multiplets and vibrations are left out.", "method": "Plane-wave PAW DFT in VASP 6.6.1, in r²SCAN, HSE06 and PBEsol, all on that one structure, with a cutoff of 450 eV, real-space projectors, Gaussian smearing of 0.05 eV, a shifted 2×2 mesh, and the Coulomb kernel cut off across the vacuum. The PAW files are In_d, P_GW, Ti_sv and Cl_GW. Each energy is the difference of two self-consistent total energies, with and without the hole (ΔSCF). The hole is spherical and has no spin, and the rest of the core is frozen. The runs have no spin. The electron leaves the slab. Our own classical correction turns the thin slab, with a hole in every cell, into a thick solid with one hole. It treats the hole as a charge in a layered dielectric (after Komsa and Pasquarello, Phys. Rev. Lett. 110, 095505, 2013), whose permittivity is the slab's own answer to a field in r²SCAN. With a hole the bands' fillings are held, with few or no empty bands, so VASP's warnings of too few bands and of their order are expected. The energy is minimised until a step gains under 3 meV, or for at most 16 steps (twice, if those still gain over 30), in PBEsol from the ground state's orbitals, and then in each other functional from the last one's. That aims at the state which grows out of the ground state, though where the hole pulls an empty level down, electrons can drift into it. HSE06 took one point of that mesh, plus r²SCAN's change from there to the whole mesh. Charges are Bader's, from critic2, and count the hole's own. They're only a rough guide to a shift, since a hole makes its atom's basin swell, and the border between two atoms of one element moves easily. So a species' gain of Bader electrons overstates what the hole draws from the slab, most of all where its atom is bonded to the surface. A bond here is a distance within about 0.4 Å of the sum of two covalent radii.", "scale": "The calculation gives only differences, so each functional is made to match one measured line of each element, which no shift depends on: Ti 2p3/2 at 453.8 eV from the Fermi level in titanium (as given by the X-Ray Data Booklet), with HSE06 made to match r²SCAN on TiCl4 gas instead; Cl 2p3/2 at 207.39 eV in HCl gas (as given by Beach, 1985); In 3d5/2 at 443.9 eV from the Fermi level in indium (as given by the X-Ray Data Booklet), with HSE06 made to match r²SCAN on InMe3 gas instead; P 2p3/2 at 137.04 eV in PH3 gas (our estimate from the 136.87 eV of Perry et al., 1974, on a later calibration). ", "known_errors": "Our lab check was on bare and ended faces of Si, Ge, diamond and SiC, small organic molecules on Si and Ge, and bare III–V faces. r²SCAN missed 31 measured shifts between two lines of one element in one sample by 0.12 eV on average, or 25% of their mean size (HSE06 by 0.12 eV and PBEsol by 0.14 eV), and by 0.6 at most, and had the right sign in 24 of the 25 of 0.2 eV or more. It missed 6 distances between lines of unlike elements by 0.17 eV on average, or 0.06% (HSE06 by 0.16 eV and PBEsol by 0.24 eV), and by 0.3 at most. In a change of those from one species or surface to another it missed by 0.23 eV, or 25% of the changes' mean size. That met our own marks. It had no case like this one, with such a species on this sort of substrate, so these values' errors may be larger. A transition metal's own line in a compound is less sure: r²SCAN missed 6 measured shifts of Ti, Cr, Fe and Co between gases by 0.45 eV on average, or 18% (HSE06 by 0.30 eV). The scale of Ti and In is set in a metallic crystal, and carries over to other materials less well. On such scales r²SCAN's binding energies of gases were off from measurements by -0.1 to +0.1 eV for Sn, -1.2 to -0.3 eV for Ti, -1.1 to -0.3 eV for Cr, +0.3 to +0.4 eV for Fe and +0.2 to +0.9 eV for Co (at most 0.3%), and no other element was tested. A distance between such a line and another element's has that error too, and shifts between like compounds should be surer. On the molecules by which we chose the PAW files, r²SCAN's shifts differed on average from those of all-electron PySCF, whose whole core relaxes, by 0.09 eV for Ti (3%; 3 molecules; 0.10 eV in the final-state part alone), 0.09 eV for Cl (3%; 7 molecules; 0.03 eV in the final-state part alone), 0.04 eV for In (2%; 3 molecules; 0.08 eV in the final-state part alone) and 0.25 eV for P (7%; 6 molecules; 0.10 eV in the final-state part alone). In tests on a few insulators and semiconductors, a line moved by 0.03 eV on average and 0.16 at most with the holes twice as far apart, at the same coverage (21 holes, in PBEsol); by 0.03 eV on average and 0.10 at most with a thicker slab (9 holes, in PBEsol); by 0.01 eV on average and 0.08 at most with a finer k-mesh (15 holes, in PBEsol); by 0.03 eV on average and 0.13 at most with a cutoff of 600 eV and exact projectors (9 holes, in r²SCAN). Between our thin slabs of one compound, the distance of the substrate's own lines from each other varies by up to about 0.4 eV (0.7 in SrTiO₃). No shift of a surface species from a free molecule was checked against measurements, and such a one also has the error of the face's vacuum level. The lines are for this coverage, and include the field of the species in the other cells. In three PBEsol tests outside metals, a quarter of the coverage moved a line by 0.14 to 0.37 eV, or 14 to 27% of the species' change to the vacuum level. A line also depends on its structure: bonds 0.02 Å shorter moved one molecule's Hf 4f by 0.22 eV.", "substrate": {"about": "Its own lines are of a hole on one atom near the clean slab's middle, which is only 4 Å under its outermost atoms, moved by their initial-state shifts to the mean of that element's atoms there.", "binding_energy_eV": {"In 3d5/2": {"r²SCAN": 449.21, "HSE06": 449.18, "PBEsol": 449.12}, "P 2p3/2": {"r²SCAN": 133.32, "HSE06": 133.34, "PBEsol": 133.51}}, "electronic_permittivity_in_the_slab's_middle_in_r²SCAN": 10.2, "change_of_the_vacuum_level_from_the_clean_face's_in_r²SCAN_eV": 0.27}, "lines": [{"line": "Ti 2p3/2", "atom": "Ti1", "which_is": "Ti in Cl3Ti, bonded to 3 Cl, and to P of the surface", "atoms_like_it_with_itself": 1, "bond_lengths_ang": {"Cl": [2.16, 2.23, 2.23], "surface P": [2.34]}, "height_over_the_clean_face's_outermost_heavy_atom_ang": 1.6, "doubt": "Its energy was slow to settle, probably as electrons drifted into a level that the hole pulls down. So every functional's value may include some or all of that transfer, and a measured line may be split, or lie higher. ", "binding_energy_eV": {"r²SCAN": 461.39, "HSE06": 461.5, "PBEsol": 461.06}, "shifts": [{"from": "free TiCl4's Ti bonded to 4 Cl", "eV": {"r²SCAN": -3.57, "HSE06": -3.45, "PBEsol": -3.49}, "initial-state_part_in_r²SCAN_eV": -0.48, "final-state_part_in_r²SCAN_eV": -3.09}], "in_r²SCAN": {"bader_charge_without_and_with_the_hole_e": [1.83, 1.5], "species'_gain_of_bader_electrons_with_the_hole": 0.94, "correction_for_the_hole's_images_already_included_eV": 1.97}}, {"line": "Cl 2p3/2", "atom": "Cl2", "which_is": "Cl, bonded to In of the surface", "atoms_like_it_with_itself": 1, "bond_lengths_ang": {"surface In": [2.38]}, "height_over_the_clean_face's_outermost_heavy_atom_ang": 1.6, "binding_energy_eV": {"r²SCAN": 202.54, "HSE06": 202.49, "PBEsol": 202.58}, "shifts": [{"from": "free TiCl4's Cl bonded to Ti", "eV": {"r²SCAN": -3.48, "HSE06": -3.57, "PBEsol": -3.45}, "initial-state_part_in_r²SCAN_eV": -1.9, "final-state_part_in_r²SCAN_eV": -1.58}], "in_r²SCAN": {"bader_charge_without_and_with_the_hole_e": [-0.62, 0.06], "species'_gain_of_bader_electrons_with_the_hole": 0.25, "correction_for_the_hole's_images_already_included_eV": 2.23}}, {"line": "Cl 2p3/2", "atom": "Cl3", "which_is": "Cl in Cl3Ti, bonded to Ti", "atoms_like_it_with_itself": 3, "bond_lengths_ang": {"Ti": [2.23]}, "height_over_the_clean_face's_outermost_heavy_atom_ang": 1.5, "binding_energy_eV": {"r²SCAN": 204.45, "HSE06": 204.5, "PBEsol": 204.36}, "shifts": [{"from": "free TiCl4's Cl bonded to Ti", "eV": {"r²SCAN": -1.58, "HSE06": -1.57, "PBEsol": -1.67}, "initial-state_part_in_r²SCAN_eV": 0.28, "final-state_part_in_r²SCAN_eV": -1.86}], "in_r²SCAN": {"bader_charge_without_and_with_the_hole_e": [-0.58, 0.04], "species'_gain_of_bader_electrons_with_the_hole": 0.35, "range_of_the_like_atoms'_initial-state_shifts_from_this_one_eV": [-0.32, 0.01], "correction_for_the_hole's_images_already_included_eV": 2.2}}, {"line": "In 3d5/2", "atom": "In4", "which_is": "surface In bonded to 3 P, and to Cl of the species", "atoms_like_it_with_itself": 1, "bond_lengths_ang": {"P": [2.51, 2.54, 2.7], "species Cl": [2.38]}, "height_over_the_clean_face's_outermost_heavy_atom_ang": -0.3, "binding_energy_eV": {"r²SCAN": 449.29, "HSE06": 449.27, "PBEsol": 449.18}, "shifts": [{"from": "the substrate's own line", "eV": {"r²SCAN": 0.08, "HSE06": 0.09, "PBEsol": 0.06}, "initial-state_part_in_r²SCAN_eV": -0.19, "final-state_part_in_r²SCAN_eV": 0.27}], "in_r²SCAN": {"bader_charge_without_and_with_the_hole_e": [1.09, 1.27], "correction_for_the_hole's_images_already_included_eV": 2.07}}, {"line": "P 2p3/2", "atom": "P5", "which_is": "surface P bonded to 3 In, and to Ti of the species", "atoms_like_it_with_itself": 1, "bond_lengths_ang": {"In": [2.59, 2.61, 2.7], "species Ti": [2.34]}, "height_over_the_clean_face's_outermost_heavy_atom_ang": -0.3, "binding_energy_eV": {"r²SCAN": 133.67, "HSE06": 133.75, "PBEsol": 133.79}, "shifts": [{"from": "the substrate's own line", "eV": {"r²SCAN": 0.35, "HSE06": 0.41, "PBEsol": 0.28}, "initial-state_part_in_r²SCAN_eV": 0.16, "final-state_part_in_r²SCAN_eV": 0.19}], "in_r²SCAN": {"bader_charge_without_and_with_the_hole_e": [-1.0, -0.98], "correction_for_the_hole's_images_already_included_eV": 2.09}}], "agreement_of_the_functionals": {"shifts_whose_sign_they_agree_on": 4, "shifts_whose_sign_they_disagree_on": 0, "other_shifts_within_0.1_eV_of_zero_in_one_or_more": 1, "their_mean_span": "0.10 eV, or 6% of the shifts' mean size"}, "clean_face's_top_atoms'_binding_energies_in_r²SCAN_eV": ["P bonded to 3 In, 0.0 Å deep: 133.15", "In bonded to 3 P, 0.7 Å deep: 449.51"], "structure": {"about": "In Å, with z along the outward normal. The atoms with lines are numbered, and the rest of the species and the slab's nearest atoms follow.", "cell_ang": [[12.486, 0.0, 0.0], [0.0, 11.772, 0.0], [0.0, 0.0, 23.0]], "atoms": ["Ti1 0.00 0.00 0.00", "Cl2 1.94 -4.20 0.08", "Cl3 1.83 1.28 -0.03", "In4 2.34 -2.84 -1.83", "P5 0.05 -1.41 -1.87", "Cl -0.03 -1.31 1.72", "Cl -1.82 1.28 -0.06", "P 4.22 -1.20 -1.53", "P 2.12 -4.35 -3.86", "In -2.25 -2.56 -2.23", "In 0.05 0.15 -3.97", "In 2.09 3.36 -2.10", "In -2.03 3.34 -2.15"]}, "run_times": ["the ground state of a slab in VASP, in PBEsol and then r²SCAN, with its answer to a field (65 atoms): 922 s on 16 vCPUs (Intel Xeon).", "the ground state of a slab in VASP, in PBEsol and then r²SCAN and then HSE06 (65 atoms): 1,458 s on 16 vCPUs (Intel Xeon).", "a core hole of a slab in VASP, in PBEsol and then r²SCAN, 5 runs (65 atoms): 468 to 1,042 s each on 16 vCPUs (AMD EPYC, Intel Xeon).", "a core hole of a slab in VASP, in PBEsol and then r²SCAN and then HSE06, 5 runs (65 atoms): 1,001 to 1,910 s each on 16 vCPUs (AMD EPYC, Intel Xeon).", "a core hole of a slab in VASP, in r²SCAN (65 atoms): 664 s on 16 vCPUs (Intel Xeon).", "a core hole of a slab in VASP, in r²SCAN and then HSE06 (65 atoms): 1,620 s on 16 vCPUs (Intel Xeon)."]}